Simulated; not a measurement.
{"formula": "C8H16CuN8Ni", "space_group": "P-1", "property": "band gap and magnetic moments under pressure", "method": {"name": "r²SCAN+rVV10, from cells of slightly less and more volume with the shape and atoms relaxed, at 0 K", "program": "dft", "known_error": "In our tests of r²SCAN on nine mostly stiff crystals without moments, the gap's dE/d ln V was on average 1.0 eV from the measured one and its dE/dP 7 meV per GPa, though a soft crystal's error per GPa can be many times that, and those tests say nothing of a magnet's slopes."}, "notes": ["Its molecules, chains or layers are only weakly bound to one another, so the modulus, and any slope per GPa, is rough.", "The remaining notes are on the crystal's structure and ground state.", "Without a U, the gap in r²SCAN+rVV10 of a compound with moments on an open d shell can be several times too narrow.", "r²SCAN+rVV10 can choose the wrong magnetic order, or give one to a crystal that really has none."], "caution": "Some of these results are doubtful; see the notes after them.", "values": {"gap_slope_with_pressure_meV_per_GPa": -13.2, "gap_slope_with_log_volume_eV": 0.18, "least_direct_gap_slope_with_log_volume_eV": 0.83, "log_moment_slope_with_log_volume": null, "hydrostatic_bulk_modulus_GPa": 13.9}, "structure": {"cell": {"a": 6.367, "b": 6.923, "c": 7.831, "alpha": 105.86, "beta": 91.54, "gamma": 107.15}, "sites": [["Cu", "1a", 0, 0, 0], ["Ni", "1h", 0.5, 0.5, 0.5], ["C", "2i", 0.2265, 0.0621, 0.7009], ["C", "2i", 0.2971, 0.2752, 0.8415], ["C", "2i", 0.2824, 0.5773, 0.4033], ["C", "2i", 0.4032, 0.247, 0.3226], ["N", "2i", 0.1132, 0.2819, 0.951], ["N", "2i", 0.1621, 0.898, 0.7937], ["N", "2i", 0.1444, 0.6174, 0.3324], ["N", "2i", 0.3412, 0.0918, 0.2037], ["H", "2i", 0.0103, 0.6997, 0.1232], ["H", "2i", 0.0805, 0.0489, 0.617], ["H", "2i", 0.0751, 0.7555, 0.7061], ["H", "2i", 0.1594, 0.4041, 0.0662], ["H", "2i", 0.3025, 0.8807, 0.844], ["H", "2i", 0.3365, 0.4028, 0.7784], ["H", "2i", 0.357, 0.042, 0.6169], ["H", "2i", 0.4436, 0.2923, 0.9275]], "relaxed_in": "r²SCAN+rVV10", "starting_structure": "a measured one from the Crystallography Open Database"}, "ground_state": {"method": "r²SCAN+rVV10", "program": "dft", "energy_above_hull_meV_per_atom": 163, "band_gap_eV": 1.79, "magnetic_order": "ferromagnetic", "kind_of_order_is_decided_in_this_method": false}, "notes_on_the_results": {"notes": ["With 2% less and more volume (steps of 0.02 in ln V), and the shape and atoms relaxed, in the same magnetic order, the pressure changes by +0.30 and −0.25 GPa, which is a bulk modulus of 13.9 GPa. Each 1% of volume changes a by 0.13%, b by 0.60% and c by 0.35%, and the angles too.", "The r²SCAN+rVV10 gap changes by −4 meV when squeezed and by +4 meV when stretched, so dE/d ln V is 0.18 eV and dE/dP is −13.2 meV per GPa.", "The least direct gap changes by −16 meV when squeezed and by +18 meV when stretched, so its dE/d ln V is 0.83 eV and its dE/dP is −59.9 meV per GPa.", "The moments are too weak for a slope, at 0.034 μB per atom. From the squeezed cell to the stretched one, the integral of the spin density's size is 0.034, 0.034 and 0.034 μB per atom.", "A slope of under 1 eV in the volume is within the method's error, so even its sign is unsure.", "The remaining notes are on the crystal's structure and ground state.", "Its volume ends 8% smaller than in the measured structure from which it began. The calculation leaves out thermal and zero-point expansion.", "The magnetic order is undecided, since the lowest states are too close to rank with confidence.", "The gap depends on the order: in r²SCAN+rVV10 and on the same k-points, another state, with opposed spins and no net moment, has a gap that is 0.06 eV wider."]}, "run_times": {"this_property": ["r²SCAN+rVV10 relaxation in a fixed cell, 11 runs (34 atoms, 120 k-points, spin-polarised): from 27 s (1 step) to 70 s (6 steps) on 16 vCPUs (AMD EPYC), summing to 9.1 min.", "r²SCAN+rVV10 single point with band energies, 3 runs (34 atoms, 120 k-points, spin-polarised): from 27 s (bands at 84 k-points) to 32 s (bands at 78 k-points) on 16 vCPUs (AMD EPYC), summing to 88 s.", "Together these used 2.8 vCPU-hours."]}}